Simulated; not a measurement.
{"formula": "ZrAs2Se", "space_group": "P4mm", "property": "one free layer's structure and bands, and the energy to peel it off the crystal", "method": {"name": "r²SCAN+rVV10", "program": "dft", "known_error": "In our tests its exfoliation energies lay within the wide scatter of measurements for three crystals and 35% under the one measurement for a fourth, and of gapless layers only graphene has been compared, whose work function it put 0.3 eV too low."}, "notes": ["The layer is polar, so its work functions are for its lower face and then its upper one, by the heights in its structure.", "The layer's values leave out spin–orbit coupling.", "The layer was relaxed with about 14 Å of vacuum between its images, keeping its symmetry, and wasn't tested for distortions or unstable vibrations. Its cell is converged to about 0.3% by its stress, with any steps made between relaxations in fixed cells.", "The space group and the ground state are the bulk crystal's, as are the sizes of the errors in the later notes, though their warnings about the method hold for the layer too."], "caution": "Some of these results are doubtful; see the notes after them.", "values": {"exfoliation_energy_meV_per_Å2": 20.4, "exfoliation_energy_meV_per_atom": 67, "layer_band_gap_eV": 0.0, "layer_states_at_fermi_level_per_eV_per_atom": 0.16, "layer_work_function_eV": [5.18, 5.03], "layer_step_in_vacuum_level_eV": 0.15, "layer_magnetic_order": "none", "layer_thickness_between_outermost_nuclei_Å": 3.33, "layer_strain_when_freed_percent": 0.0, "layer_spacing_in_the_crystal_Å": 6.88, "shortest_contact_between_layers_Å": 3.98}, "structure": {"free_layer": {"layer_group_in_its_standard_setting": "p4mm", "cell": {"a": 3.632, "b": 3.632, "gamma": 90.0}, "columns": ["element", "x", "y", "height_Å"], "atoms": [["Zr", 0.0, 0.0, 0.557], ["As", 0.0, 0.5, -1.667], ["As", 0.5, 0.0, -1.667], ["Se", 0.5, 0.5, 1.667]], "relaxed_in": "r²SCAN+rVV10"}, "bulk_crystal": {"cell": {"a": 3.632, "c": 6.881}, "sites": [["Zr", "1a", 0, 0, 0], ["As", "2c", 0.5, 0, 0.3236], ["Se", "1b", 0.5, 0.5, 0.8394]], "relaxed_in": "r²SCAN+rVV10", "starting_structure": "a calculated one from the Alexandria database"}}, "ground_state": {"method": "r²SCAN+rVV10", "program": "dft", "energy_above_hull_meV_per_atom": 127, "magnetic_order": "none"}, "notes_on_the_results": {"notes": ["The shortest contact between the crystal's layers is As–Se, which may be partly a chemical bond, unlike those in the van der Waals crystals of our tests.", "The remaining notes are on the crystal's structure and ground state.", "The crystal's relaxation began in space group Pm with 4 atoms in the primitive cell, and ended within 0.03 Å of the higher symmetry of space group P4mm."]}, "run_times": {"this_property": ["r²SCAN+rVV10 single point, 6 runs (4 atoms): from 9 s (225 k-points, spin-polarised, cell with vacuum) to 23 s (2,250 k-points) on 16 vCPUs, summing to 95 s.", "r²SCAN+rVV10 single point, 2 runs (4 atoms, 225 k-points, cell with vacuum): 11 to 23 s each on 4 vCPUs (AMD EPYC).", "r²SCAN+rVV10 relaxation in a fixed cell (4 atoms, 225 k-points, cell with vacuum, 4 steps): 16 s on 4 vCPUs (AMD EPYC).", "r²SCAN+rVV10 single point with band energies, 3 runs (4 atoms, 225 k-points, cell with vacuum): from 14 s (bands at 75 k-points) to 24 s (bands at 124 k-points) on 4 vCPUs (AMD EPYC), summing to 61 s.", "r²SCAN+rVV10 single point with band energies (4 atoms, 225 k-points, bands at 310 k-points, cell with vacuum): 12 s on 16 vCPUs (AMD EPYC).", "Together these used 36 vCPU-minutes."]}}